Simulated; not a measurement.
{"formula": "KFeBr3", "space_group": "Pnma", "property": "electric field gradients and quadrupole couplings", "method": {"name": "r²SCAN+U+rVV10 (U = 2.5 eV on Fe)", "program": "dft", "known_error": "In our tests on 74 crystals, none a known magnet or with a U, 83 quadrupole couplings lay typically 10% from the measured ones, but small ones can be far off, and in four salts with nearly degenerate d orbitals Fe's Mössbauer splittings were mostly 1.6 to 3 times too large."}, "notes": ["The gradients are for atoms at rest. Vzz is the tensor's principal value of largest size. A coupling is the size of eQVzz/h, for the isotope's tabulated quadrupole moment Q (Stone, IAEA, INDC(NDS)-0833, 2021). A site's number counts its element's sites in the structure's order.", "The gradients are those of the magnetic state, whose order, uneven filling of the orbitals or slight distortion can give a site a gradient or an asymmetry that the structure's symmetry forbids. Where it makes a site's atoms differ, the largest is given. An NQR line leaves out the hyperfine field of that order, which would split it.", "The remaining notes are on the crystal's structure and ground state.", "In our tests on five chlorides and bromides, the gap in r²SCAN with a U was up to 1.5 eV too narrow.", "r²SCAN+U+rVV10 can choose the wrong magnetic order, or give one to a crystal that really has none."], "caution": "Some of these results are doubtful; see the notes after them.", "values": {"sites": {"K": {"Vzz_1e21_V_per_m2": -0.72, "asymmetry": 0.93, "isotope": "39K", "quadrupole_coupling_size_MHz": 1.06, "highest_NQR_line_MHz": 0.599}, "Fe": {"Vzz_1e21_V_per_m2": 16.8, "asymmetry": 0.12}, "Br1": {"Vzz_1e21_V_per_m2": 14.4, "asymmetry": 0.59, "Vzz_axis": "towards a neighbouring Fe", "isotope": "79Br", "quadrupole_coupling_size_MHz": 108, "highest_NQR_line_MHz": 56.8}, "Br2": {"Vzz_1e21_V_per_m2": -12.9, "asymmetry": 0.78, "Vzz_axis": "at 83° to its shortest bond (to Fe)", "isotope": "79Br", "quadrupole_coupling_size_MHz": 96.5, "highest_NQR_line_MHz": 52.9}, "Br3": {"Vzz_1e21_V_per_m2": -6.35, "asymmetry": 0.75, "Vzz_axis": "at 81° to its shortest bond (to Fe)", "isotope": "79Br", "quadrupole_coupling_size_MHz": 47.4, "highest_NQR_line_MHz": 25.8}}}, "structure": {"cell": {"a": 9.162, "b": 4.026, "c": 14.761}, "sites": [["K", "4c", 0.0624, 0.25, 0.1727], ["Fe", "4c", 0.3367, 0.25, 0.9472], ["Br", "4c", 0.222, 0.25, 0.792], ["Br", "4c", 0.3277, 0.25, 0.5071], ["Br", "4c", 0.4765, 0.25, 0.102]], "relaxed_in": "r²SCAN+U+rVV10 (U = 2.5 eV on Fe)", "starting_structure": "a calculated one from the Materials Project"}, "ground_state": {"method": "r²SCAN+U+rVV10", "program": "dft", "energy_above_hull_meV_per_atom": 0, "magnetic_order": "antiferromagnetic"}, "notes_on_the_results": {"notes": ["By Löwdin's projections, Br1's p orbital along the axis of Vzz holds 1.81 electrons, and the two across it 1.93 each on average; Br2's p orbital along the axis of Vzz holds 1.94 electrons, and the two across it 1.86 each on average; Br3's p orbital along the axis of Vzz holds 1.89 electrons, and the two across it 1.85 each on average. These counts move charge from anions to cations, so they compare only between sites with like neighbours, and to about 0.03 electron. In our tests an imbalance of under 0.2 electron followed the gradient poorly.", "Where the asymmetry is near 1, Vzz's sign and axis say little.", "The remaining notes are on the crystal's structure and ground state.", "The electrons with a U may settle in several states, and this is the lowest that a search found in this cell."]}, "run_times": {"this_property": ["r²SCAN+U+rVV10 single point with electric field gradients (20 atoms, 72 k-points, spin-polarised): 46 s on 16 vCPUs (AMD EPYC).", "r²SCAN+U+rVV10 single point (20 atoms, 72 k-points, spin-polarised): 49 s on 16 vCPUs (AMD EPYC).", "Together these used 25 vCPU-minutes."]}}